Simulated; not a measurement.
{"series": "Crystals in Pnma with 4+8 Lu and 4 X in the primitive cell: Hall coefficients", "what_changes": "the element X, and at times its site or the structure's type", "about": "These values are gathered from the members' own records, and the series may have further members that aren't given here. A pair of members is compared in the methods that have both. The methods disagree on it if two put it in opposite orders, each by more than any stated margin, and it's otherwise too close to tell if one is within that margin. Signs are counted likewise. A percentage is null where the mean size is within the margin. Agreement between methods doesn't show that they're right.", "quantities": [{"quantity": "the mean weak-field Hall coefficient at 295 K, for equal mean free paths, in 1e-10 m³/C", "methods_and_checks": ["Plane-wave PAW DFT, on perfect crystals at zero pressure, some of which may really be disordered, or stable only at another pressure or temperature. The main method is r²SCAN. Every method takes the main one's 0 K lattice. The transport is semiclassical, and the scattering isn't calculated: all states are assumed to have equal paths. The mean is a third of the Hall tensor's trace, and is negative for electrons. Our Hall coefficients missed their lab check, which was fixed beforehand for equal paths. In 15 nonmagnetic compounds at room temperature, two of them silicides and none an aluminide, the main method's differed from the measured ones by a median 59%, with one sign wrong, and 5 of 14 elements' signs were wrong too. For equal times the compounds' differed by 57%, with no sign wrong. With the phonons' own scattering they differed by 39%, with no sign wrong, in the 14 that gave a value. Most of the measurements are of films or were read off figures, and three doubtful ones were left out. Other studies of three of our worst misses, which we looked for only afterwards, differ from those used by up to tenfold and lie nearer to ours, so these figures may overstate our errors up to twofold."], "members": [{"member": "Lu3Ru (Pnma)", "note": "In HSE06 the program warned of a possible lower state, with a gap or unpaired spins, though true metals can get that warning too. None was searched for. In r²SCAN its bands' parts of the mean Hall coefficient for equal paths nearly cancel, so unequal scattering could change even its sign.", "r²SCAN": -7.66, "PBEsol": -6.07, "LAK": -7.91, "HSE06": -10.4, "r²SCAN with spin–orbit coupling": -9.39}, {"member": "Lu3Os (Pnma)", "note": "In HSE06 the program warned of a possible lower state, with a gap or unpaired spins, though true metals can get that warning too. None was searched for.", "r²SCAN": -7.39, "PBEsol": -6.48, "LAK": -8.2, "HSE06": -8.76, "r²SCAN with spin–orbit coupling": -8.55}, {"member": "Lu3Ir (Pnma)", "note": "In HSE06 the program warned of a possible lower state, with a gap or unpaired spins, though true metals can get that warning too. None was searched for. The mean Hall coefficient's sign depends on the scattering: r²SCAN's for equal paths is the opposite of that for equal times, and so may be wrong. In r²SCAN its bands' parts of the mean Hall coefficient for equal paths nearly cancel, so unequal scattering could change even its sign.", "r²SCAN": -1.97, "PBEsol": -1.33, "LAK": -2.71, "HSE06": -2.2, "r²SCAN with spin–orbit coupling": -1.14}], "agreement": {"margin": 0.05, "all methods": {"on_each_member's_sign": {"agree": 3, "disagree": 0}, "on_each_pair's_order": {"agree": 2, "disagree": 1}}, "PBEsol against r²SCAN": {"on_each_member's_sign": {"agree": 3, "disagree": 0}, "on_each_pair's_order": {"agree": 2, "disagree": 1}, "mean_difference": 1.05, "mean_absolute_difference_as_percent_of_the_mean_size": 18.4, "mean_absolute_difference_in_changes_between_members_as_percent_of_their_mean_size": 16.7}, "LAK against r²SCAN": {"on_each_member's_sign": {"agree": 3, "disagree": 0}, "on_each_pair's_order": {"agree": 2, "disagree": 1}, "mean_difference": -0.6, "mean_absolute_difference_as_percent_of_the_mean_size": 10.6, "mean_absolute_difference_in_changes_between_members_as_percent_of_their_mean_size": 9.8}, "HSE06 against r²SCAN": {"on_each_member's_sign": {"agree": 3, "disagree": 0}, "on_each_pair's_order": {"agree": 3, "disagree": 0}, "mean_difference": -1.45, "mean_absolute_difference_as_percent_of_the_mean_size": 25.5, "mean_absolute_difference_in_changes_between_members_as_percent_of_their_mean_size": 44.1}, "r²SCAN with spin–orbit coupling against r²SCAN": {"on_each_member's_sign": {"agree": 3, "disagree": 0}, "on_each_pair's_order": {"agree": 3, "disagree": 0}, "mean_difference": -0.687, "mean_absolute_difference_as_percent_of_the_mean_size": 21.9, "mean_absolute_difference_in_changes_between_members_as_percent_of_their_mean_size": 45.0}}}, {"quantity": "the mean weak-field Hall coefficient at 295 K, for equal relaxation times, in 1e-10 m³/C", "methods_and_checks": ["Plane-wave PAW DFT, on perfect crystals at zero pressure, some of which may really be disordered, or stable only at another pressure or temperature. The main method is r²SCAN. Every method takes the main one's 0 K lattice. The transport is semiclassical, and the scattering isn't calculated: all states are assumed to have equal times. The mean is a third of the Hall tensor's trace, and is negative for electrons. Our Hall coefficients missed their lab check, which was fixed beforehand for equal paths. In 15 nonmagnetic compounds at room temperature, two of them silicides and none an aluminide, the main method's differed from the measured ones by a median 59%, with one sign wrong, and 5 of 14 elements' signs were wrong too. For equal times the compounds' differed by 57%, with no sign wrong. With the phonons' own scattering they differed by 39%, with no sign wrong, in the 14 that gave a value. Most of the measurements are of films or were read off figures, and three doubtful ones were left out. Other studies of three of our worst misses, which we looked for only afterwards, differ from those used by up to tenfold and lie nearer to ours, so these figures may overstate our errors up to twofold."], "members": [{"member": "Lu3Ru (Pnma)", "note": "In HSE06 the program warned of a possible lower state, with a gap or unpaired spins, though true metals can get that warning too. None was searched for. In r²SCAN its bands' parts of the mean Hall coefficient for equal paths nearly cancel, so unequal scattering could change even its sign.", "r²SCAN": -6.41, "PBEsol": -5.61, "LAK": -8.08, "HSE06": -9.89, "r²SCAN with spin–orbit coupling": -9.76}, {"member": "Lu3Os (Pnma)", "note": "In HSE06 the program warned of a possible lower state, with a gap or unpaired spins, though true metals can get that warning too. None was searched for.", "r²SCAN": -6.51, "PBEsol": -6.52, "LAK": -7.0, "HSE06": -7.11, "r²SCAN with spin–orbit coupling": -7.42}, {"member": "Lu3Ir (Pnma)", "note": "In HSE06 the program warned of a possible lower state, with a gap or unpaired spins, though true metals can get that warning too. None was searched for. The mean Hall coefficient's sign depends on the scattering: r²SCAN's for equal paths is the opposite of that for equal times, and so may be wrong. In r²SCAN its bands' parts of the mean Hall coefficient for equal paths nearly cancel, so unequal scattering could change even its sign.", "r²SCAN": 2.12, "PBEsol": 3.13, "LAK": 2.08, "HSE06": 2.1, "r²SCAN with spin–orbit coupling": 5.61}], "agreement": {"margin": 0.05, "all methods": {"on_each_member's_sign": {"agree": 3, "disagree": 0}, "on_each_pair's_order": {"agree": 2, "disagree": 1}}, "PBEsol against r²SCAN": {"on_each_member's_sign": {"agree": 3, "disagree": 0}, "on_each_pair's_order": {"agree": 3, "disagree": 0}, "mean_difference": 0.6, "mean_absolute_difference_as_percent_of_the_mean_size": 12.1, "mean_absolute_difference_in_changes_between_members_as_percent_of_their_mean_size": 11.8}, "LAK against r²SCAN": {"on_each_member's_sign": {"agree": 3, "disagree": 0}, "on_each_pair's_order": {"agree": 2, "disagree": 1}, "mean_difference": -0.733, "mean_absolute_difference_as_percent_of_the_mean_size": 14.6, "mean_absolute_difference_in_changes_between_members_as_percent_of_their_mean_size": 18.9}, "HSE06 against r²SCAN": {"on_each_member's_sign": {"agree": 3, "disagree": 0}, "on_each_pair's_order": {"agree": 2, "disagree": 1}, "mean_difference": -1.37, "mean_absolute_difference_as_percent_of_the_mean_size": 27.3, "mean_absolute_difference_in_changes_between_members_as_percent_of_their_mean_size": 40.1}, "r²SCAN with spin–orbit coupling against r²SCAN": {"on_each_member's_sign": {"agree": 3, "disagree": 0}, "on_each_pair's_order": {"agree": 2, "disagree": 1}, "mean_difference": -0.257, "mean_absolute_difference_as_percent_of_the_mean_size": 51.5, "mean_absolute_difference_in_changes_between_members_as_percent_of_their_mean_size": 79.3}}}, {"quantity": "the transverse magnetoresistance at 295 K, in 10 T and for a path of 10 nm, in %", "methods_and_checks": ["Plane-wave PAW DFT, on perfect crystals at zero pressure, some of which may really be disordered, or stable only at another pressure or temperature. The main method is r²SCAN. Every method takes the main one's 0 K lattice. The transport is semiclassical, and the scattering isn't calculated: all states are assumed to have equal paths. It's a mean over three axes at right angles, and has no lab check."], "members": [{"member": "Lu3Ru (Pnma)", "note": "In HSE06 the program warned of a possible lower state, with a gap or unpaired spins, though true metals can get that warning too. None was searched for.", "r²SCAN": 4.4, "PBEsol": 4.1, "LAK": 4.7, "HSE06": 4.8, "r²SCAN with spin–orbit coupling": 5.0}, {"member": "Lu3Os (Pnma)", "note": "In HSE06 the program warned of a possible lower state, with a gap or unpaired spins, though true metals can get that warning too. None was searched for.", "r²SCAN": 3.6, "PBEsol": 3.3, "LAK": 3.9, "HSE06": 3.9, "r²SCAN with spin–orbit coupling": 3.9}, {"member": "Lu3Ir (Pnma)", "note": "In HSE06 the program warned of a possible lower state, with a gap or unpaired spins, though true metals can get that warning too. None was searched for.", "r²SCAN": 4.5, "PBEsol": 4.7, "LAK": 4.2, "HSE06": 4.3, "r²SCAN with spin–orbit coupling": 3.9}], "agreement": {"margin": 0.01, "all methods": {"on_each_member's_sign": {"agree": 3, "disagree": 0}, "on_each_pair's_order": {"agree": 1, "disagree": 1, "too_close_to_tell": 1}}, "PBEsol against r²SCAN": {"on_each_member's_sign": {"agree": 3, "disagree": 0}, "on_each_pair's_order": {"agree": 3, "disagree": 0}, "mean_difference": -0.133, "mean_absolute_difference_as_percent_of_the_mean_size": 6.4, "mean_absolute_difference_in_changes_between_members_as_percent_of_their_mean_size": 55.6}, "LAK against r²SCAN": {"on_each_member's_sign": {"agree": 3, "disagree": 0}, "on_each_pair's_order": {"agree": 2, "disagree": 1}, "mean_difference": 0.1, "mean_absolute_difference_as_percent_of_the_mean_size": 7.2, "mean_absolute_difference_in_changes_between_members_as_percent_of_their_mean_size": 66.7}, "HSE06 against r²SCAN": {"on_each_member's_sign": {"agree": 3, "disagree": 0}, "on_each_pair's_order": {"agree": 2, "disagree": 1}, "mean_difference": 0.167, "mean_absolute_difference_as_percent_of_the_mean_size": 7.2, "mean_absolute_difference_in_changes_between_members_as_percent_of_their_mean_size": 66.7}, "r²SCAN with spin–orbit coupling against r²SCAN": {"on_each_member's_sign": {"agree": 3, "disagree": 0}, "on_each_pair's_order": {"agree": 1, "disagree": 1, "too_close_to_tell": 1}, "mean_difference": 0.1, "mean_absolute_difference_as_percent_of_the_mean_size": 12.0, "mean_absolute_difference_in_changes_between_members_as_percent_of_their_mean_size": 133.3}}}]}